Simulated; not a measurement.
{"formula": "C18H14Cl2N2Pd", "space_group": "C2/c", "property": "relaxed structure and formation energy", "method": {"name": "r²SCAN+rVV10", "program": "dft", "known_error": "On molecular and organic crystals with hydrogen in our tests, none with a Hubbard U, it put 14 formation energies 0.1 eV per atom below their measured enthalpies, and made volumes 5% too small, on average. Its competing phases and elements may have used any of our builds. Put on one zero, their energies agreed within 0.13 meV per atom in nine of ten, but about one magnetic run in fifty ended in another state."}, "notes": ["The hull is built from a list of measured and predicted phases of these elements, in the same method. Most of those were relaxed by a learned potential and then loosely by DFT, which in a few left the potential's cell as it was.", "In our tests the cohesive energies of 22 transition metals missed by 0.4 eV per atom on average, and a compound carries its elements' errors in proportion.", "The formation energy leaves out zero-point energy, which matters with so much hydrogen.", "The cohesive energy is relative to free atoms, and not to free molecules.", "An organic compound can lie far above the hull and still keep, since its bonds change only over high barriers.", "The groups are judged by their atoms' distances, and leave out bonds to metals.", "A label such as H1 counts that element's sites, in the structure's order.", "The formation energy is relative to N₂ molecules, H₂ molecules, fcc Pd (ferromagnetic in r²SCAN+rVV10, unlike the real metal; the moments lower that metal by about 10 meV per Pd atom), graphite and Cl₂ molecules.", "Our list of phases has no other structure of this formula, so none was compared.", "In a crystal of molecules, the gap in r²SCAN+rVV10 was typically 35 to 45% narrower than by G₀W₀ in our tests."], "structure": {"cell": {"a": 16.123, "b": 6.798, "c": 15.808, "beta": 117.44}, "sites": [["N", "8f", 0.1091, 0.1848, 0.0337], ["H", "8f", 0.021, 0.3896, 0.9405], ["H", "8f", 0.0509, 0.5077, 0.713], ["H", "8f", 0.0818, 0.1712, 0.7855], ["H", "8f", 0.1426, 0.3571, 0.4779], ["H", "8f", 0.1591, 0.1541, 0.6238], ["H", "8f", 0.1791, 0.2563, 0.2581], ["H", "8f", 0.1915, 0.0643, 0.4], ["Pd", "4a", 0, 0, 0], ["C", "8f", 0.0925, 0.3605, 0.9931], ["C", "8f", 0.1206, 0.4629, 0.7646], ["C", "8f", 0.1371, 0.2791, 0.805], ["C", "8f", 0.1621, 0.5032, 0.015], ["C", "8f", 0.1942, 0.4008, 0.2908], ["C", "8f", 0.1978, 0.1359, 0.1001], ["C", "8f", 0.2163, 0.051, 0.6433], ["C", "8f", 0.228, 0.2256, 0.874], ["C", "8f", 0.2482, 0.04, 0.9186], ["Cl", "8f", 0.0102, 0.1096, 0.3668]], "relaxed_in": "r²SCAN+rVV10", "before_relaxation": {"source": "a measured one from the Crystallography Open Database", "space_group": "C2/c", "cell": {"a": 16.43, "b": 7.005, "c": 16.118, "beta": 119.53}, "sites": [["N", "8f", 0.1092, 0.1814, 0.0364], ["H", "8f", 0.0288, 0.3828, 0.9502], ["H", "8f", 0.0574, 0.4991, 0.7181], ["H", "8f", 0.0866, 0.1997, 0.7838], ["H", "8f", 0.1449, 0.3894, 0.4858], ["H", "8f", 0.1692, 0.1384, 0.6283], ["H", "8f", 0.1789, 0.2828, 0.2617], ["H", "8f", 0.2004, 0.0392, 0.4012], ["Pd", "4a", 0, 0, 0], ["C", "8f", 0.0916, 0.3524, 0.9959], ["C", "8f", 0.1194, 0.4638, 0.7638], ["C", "8f", 0.1367, 0.2877, 0.8029], ["C", "8f", 0.1606, 0.4902, 0.0169], ["C", "8f", 0.1922, 0.4061, 0.29], ["C", "8f", 0.1979, 0.1349, 0.1018], ["C", "8f", 0.218, 0.0483, 0.6448], ["C", "8f", 0.2279, 0.2324, 0.8716], ["C", "8f", 0.2486, 0.0518, 0.9167], ["Cl", "8f", 0.012, 0.107, 0.3717]]}}, "values": {"formation_energy_eV_per_atom": -0.077, "energy_above_hull_meV_per_atom": 204, "cohesive_energy_eV_per_atom": 5.16, "band_gap_eV": 2.52, "gap_is_direct": false, "least_direct_gap_eV": 2.53, "density_g_per_cm3": 1.88, "volume_Å3_per_atom": 10.39, "magnetic_order": "none", "covalent_groups_of_non_metals_per_formula_unit": {"C9H7N": 2}, "dimensions_of_bonding": 0, "is_polar": false, "nearest_neighbours_Å": {"H–C": 1.08, "N–C": 1.32, "C–C": 1.37, "N–Pd": 2.02, "Pd–Cl": 2.31}, "neighbours": {"N": "2 C at 1.32 and 1.37 Å (120° apart) and 1 Pd at 2.02 Å", "H1, H2, H3, H4, H5, H6 and H7": "1 C at 1.08 to 1.09 Å", "Pd": "2 N at 2.02 Å (180° apart) and 2 Cl at 2.31 Å [PdN₂Cl₂ square]", "C1": "1 H at 1.08 Å, 1 N at 1.32 Å and 1 C at 1.40 Å (N–C–C 123°)", "C2, C3, C4, C5, C7 and C9": "1 H at 1.08 to 1.09 Å and 2 C at 1.37 to 1.41 Å (C–C–C 119 to 121°)", "C6": "1 N at 1.37 Å and 2 C at 1.41 and 1.43 Å", "C8": "3 C (2 at 1.41 and 1 at 1.43 Å)", "Cl": "1 Pd at 2.31 Å"}, "lowest_mixture_of_other_formulas": [{"formula": "C", "share_of_atoms": 0.446}, {"formula": "NH4Cl", "space_group": "P-43m", "share_of_atoms": 0.324, "formation_energy_eV_per_atom": -0.706, "structure_is_from": "the Materials Project"}, {"formula": "CH4", "space_group": "I-43m", "share_of_atoms": 0.203, "formation_energy_eV_per_atom": -0.258, "structure_is_from": "the Materials Project"}, {"formula": "Pd", "share_of_atoms": 0.027}], "energy_above_that_mixture_meV_per_atom": 204}, "measured": ["Measured at 200 K: a = 16.430 Å, b = 7.005 Å, c = 16.118 Å and β = 119.53° (Ha, Acta Crystallographica E, 2012; COD 2233641). The relaxed volume is 4.7% smaller. In the measured cell, the relaxed fractional coordinates put every atom but H within 0.11 Å of its measured place, and every H within 0.26 Å. A measured place of H is often rough, above all where it was found with X-rays, which hardly see H and put it too near the atom that it is bonded to."], "notes_on_the_results": {"notes": ["DFT reaches this structure both by itself and after a learned potential has taken the relaxation's first steps. No distortion of lower symmetry was looked for, except any that an order of spins or orbitals brings, so the crystal may be unstable against one.", "The strongest bonds, judged by their lengths, form separate PdC₁₈N₂H₁₄Cl₂ groups, and the shortest contact between those is H–H at 2.30 Å. Between atoms other than H it is C–C at 3.39 Å.", "No moments survive from a start with parallel spins.", "The band gap is indirect, from a point near k = (1, 0.27, 0) to Γ. The least direct gap lies at Γ. Here k is in the reciprocal axes of the conventional cell."]}, "run_times": {"relaxation_and_ground_state": ["The learned potential PET-MAD, first guess at the structure, which DFT may not use (74 atoms): 31 s on 4 vCPUs (Intel Xeon).", "r²SCAN+rVV10 single point, 2 runs (74 atoms, 15 k-points, spin-polarised): 15 to 48 s each on 16 vCPUs.", "r²SCAN+rVV10 relaxation, 4 runs (74 atoms): from 12 s (15 k-points, 2 steps) to 40 s (64 k-points, 2 steps) on 16 vCPUs, summing to 98 s.", "r²SCAN+rVV10 single point with band energies, 3 runs (74 atoms, 15 k-points): from 21 s (bands at 53 k-points) to 22 s (bands at 61 k-points) on 16 vCPUs, summing to 64 s.", "Together these used 62 vCPU-minutes."]}}